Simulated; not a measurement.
{"formula": "Cs2AgLaI6", "space_group": "P-3m1", "property": "refractive index and optical absorption", "method": {"name": "r²SCAN+rVV10 by independent particles, moved to HSE06's gap, without excitons, local fields, phonons or spin–orbit coupling", "program": "dft", "known_error": "In our tests on 54 crystals with direct gaps over 1.2 eV, it missed the refractive index measured below the gap by 3% on average, while Abbe numbers were about a quarter too high, and absorption near the edge was often only half the measured."}, "notes": ["If p, d or f levels of I form a band edge, spin–orbit coupling mixes them, which can brighten a weak or forbidden transition, though not one that parity forbids, and can shrink the spread between polarisations. r²SCAN+rVV10 misplaces the f levels of La, so the transitions from or to them are unreliable.", "The onsets share the error of HSE06's gap. In our tests on 80 compounds of Cu or Ag, HSE06 missed the measured gap by 0.35 eV on average, and was usually too narrow.", "Coordinates of k are in the reciprocal axes of the conventional cell.", "The remaining notes are on the crystal's structure and ground state.", "r²SCAN+rVV10 puts Cu's and Ag's filled d levels too high, so such a compound's gap is typically 1 to 2 eV too narrow, and can close."], "caution": "Some of these results are doubtful; see the notes after them.", "structure": {"cell": {"a": 8.431, "c": 7.103}, "sites": [["Cs", "2d", "1/3", "2/3", 0.2501], ["Ag", "1a", 0, 0, 0], ["La", "1b", 0, 0, 0.5], ["I", "6i", 0.1739, 0.8261, 0.76]], "relaxed_in": "r²SCAN+rVV10", "starting_structure": "a calculated one from the Alexandria database"}, "values": {"refractive_index_at_long_wavelengths": 2.01, "electronic_permittivity": 4.03, "refractive_index_at_589_nm": 2.09, "refractive_index_at_589_nm_by_polarisation": {"across c": 2.09, "along c": 2.08}, "birefringence_at_long_wavelengths": 0.004, "birefringence_at_589_nm": 0.014, "abbe_number": 16, "onset_of_direct_absorption_at_1_per_μm_eV": 3.51, "onset_above_band_gap_eV": 0.15, "onset_of_direct_absorption_at_10_per_μm_eV": 3.82, "direct_absorption_at_589_nm_per_μm": 0, "efficiency_of_an_ideal_solar_cell_0.5_μm_thick_by_direct_absorption_percent": 1.2}, "ground_state": {"method": "r²SCAN+rVV10", "program": "dft", "energy_above_hull_meV_per_atom": 6, "magnetic_order": "none"}, "notes_on_the_results": {"notes": ["Every transition is moved up by 0.58 eV, which makes the least direct gap 3.44 eV, as in HSE06. The band gap in HSE06 is 3.37 eV, and without phonons nothing is absorbed between the two.", "The transition across r²SCAN+rVV10's least direct gap, at a point near k = (0.02, 0, 0.26), is weak: its Kane energy 2|p|²/m is 0.41 eV, as a mean over polarisations (0.61 across c and 0.00 along c). That is summed over the 2 transitions within about 0.03 eV of the lowest. The first transition at that point whose mean Kane energy is 1 eV or more lies 0.61 eV higher.", "Some polarisation reaches 1 per μm at 3.47 eV, and at 3.90 eV all of them do, a spread of 0.43 eV. By axis, it is first reached at 3.47 eV across c and 3.90 eV along c.", "Up to 10 eV, the mean ε₂, smoothed by 0.1 eV, has peaks of 3.1 at 5.0 eV and 6.5 at 7.3 eV.", "Spin–orbit coupling, which is left out, narrows the least direct gap by 0.15 eV, and may move the onsets by as much."]}, "run_times": {"this_property": ["HSE06 single point with band energies (10 atoms, 36 k-points, bands at 5 k-points): 21 s on 16 vCPUs (AMD EPYC).", "r²SCAN+rVV10 single point with independent-particle optics (10 atoms, 48 k-points, 160 bands, k·p interpolation between the k-points): 75 s on 4 vCPUs (Intel Xeon).", "r²SCAN+rVV10 single point with independent-particle optics (10 atoms, 48 k-points, 1 k-point for the optics, 40 empty bands): 37 s on 4 vCPUs (Intel Xeon).", "Together these used 13 vCPU-minutes."]}}